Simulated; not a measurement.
{"formula": "K2NaInP2", "space_group": "Ibam", "property": "lattice thermal conductivity", "of": {"temperature_K": 300}, "method": {"name": "the phonons' Boltzmann equation with three-phonon, four-phonon and isotope scattering, and wave-like tunnelling between branches, on forces from r²SCAN+rVV10", "program": "The DFT code, phono3py 4.13 and FourPhonon 1.3, with our own scripts for the force constants", "known_error": "In our test of r²SCAN near 300 K on 44 crystals that are bonded in three dimensions, it lay typically 13% above single crystals' measured values and 50% above polycrystals', and one in ten was off by a factor of 2."}, "notes": ["The conductivity is a mean over directions, for the perfect lattice as it is at 0 K, whether or not that survives to this temperature.", "The force constants were fitted to the forces in 118 randomly displaced supercells, with Born charges found by perturbation theory with r²SCAN.", "The strongest bonds set the cubic forces' share, which says little of a loosely held atom.", "The carriers' medians are weighted by the heat that each mode carries, and that of the free path needn't be the product of the other two. These medians follow whichever modes still carry the heat, so more scattering can raise them.", "Branches are counted from the lowest at each wavevector.", "The phonons' mesh has 810 wavevectors, and a listed mode's share of the heat is that of all its equivalent wavevectors together. The modes nearest Γ also stand for the longer waves that the mesh misses, so their shares, and those of the lowest frequencies, depend on the mesh.", "Tunnelling between branches is in the conductivity, and is left out of the shares of the heat and of the medians.", "Wavevectors q are in the reciprocal axes of the conventional cell. After ≡ comes the shortest equivalent one.", "The remaining notes are on the crystal's structure and ground state.", "The gap in r²SCAN+rVV10 is typically 20 to 30% too narrow, by our tests."], "structure": {"cell": {"a": 6.591, "b": 14.84, "c": 6.591}, "sites": [["K", "8j", 0.2369, 0.1765, 0], ["Na", "4a", 0, 0, 0.25], ["In", "4b", 0.5, 0, 0.25], ["P", "8j", 0.2167, 0.4004, 0]], "relaxed_in": "r²SCAN+rVV10", "starting_structure": "a measured one from the Crystallography Open Database"}, "values": {"conductivity_W_per_m_K": 2.1, "conductivity_by_axis_W_per_m_K": {"a": 2.1, "b": 1.6, "c": 2.6}, "isotopically_pure_conductivity_W_per_m_K": 2.1, "conductivity_in_100_nm_grains_W_per_m_K": 1.6, "conductivity_by_axis_within_one_100_nm_grain_W_per_m_K": {"a": 1.6, "b": 1.1, "c": 2.1}, "frequency_below_which_heat_is_carried_in_100_nm_grains_cm-1": {"50%": 51, "90%": 145}, "percent_of_heat_by_the_lowest_three_branches_in_100_nm_grains": 69, "lattice_thermal_diffusivity_mm2_per_s": 1.4, "isochoric_heat_capacity_MJ_per_m3_K": 1.46, "heat_carriers": {"median_free_path_nm": 23, "median_speed_km_per_s": 2.2, "median_lifetime_ps": 9.3, "percent_of_heat_capacity_that_carries_half_the_heat": 1.2}, "frequency_below_which_heat_is_carried_cm-1": {"50%": 42, "90%": 120}, "percent_of_heat_by_frequency_cm-1": {"0 to 20": 18, "20 to 40": 29, "40 to 60": 26, "60 to 80": 8, "80 to 100": 5, "100 to 120": 4, "120 to 140": 2, "140 to 160": 1, "160 to 180": 1, "180 to 200": 0, "over 200": 5}, "percent_of_heat_by_branch": {"1": 28, "2": 26, "3": 22, "4": 2, "5": 1, "6": 1, "7 to 36": 19}, "modes_that_carry_the_most_heat": [{"branch": 3, "at": "q = (0, 1/5, 0)", "equivalent_wavevectors": 2, "frequency_cm-1": 18, "speed_km_per_s": 4.0, "lifetime_ps": 57, "percent_of_heat": 2.2}, {"branch": 3, "at": "q = (1/9, 1/5, 1/9)", "equivalent_wavevectors": 8, "frequency_cm-1": 38, "speed_km_per_s": 4.0, "lifetime_ps": 13, "percent_of_heat": 1.9}, {"branch": 2, "at": "q = (0, 1/5, 0)", "equivalent_wavevectors": 2, "frequency_cm-1": 10, "speed_km_per_s": 2.1, "lifetime_ps": 170, "percent_of_heat": 1.8}, {"branch": 3, "at": "q = (1/9, 1/5, 0)", "equivalent_wavevectors": 4, "frequency_cm-1": 29, "speed_km_per_s": 3.9, "lifetime_ps": 23, "percent_of_heat": 1.8}, {"branch": 2, "at": "q = (1/9, 0, 0)", "equivalent_wavevectors": 2, "frequency_cm-1": 16, "speed_km_per_s": 2.8, "lifetime_ps": 65, "percent_of_heat": 1.7}, {"branch": 3, "at": "q = (0, 1/5, 1/9)", "equivalent_wavevectors": 4, "frequency_cm-1": 29, "speed_km_per_s": 4.0, "lifetime_ps": 20, "percent_of_heat": 1.6}, {"branch": 2, "at": "q = (0, 0, 1/9)", "equivalent_wavevectors": 2, "frequency_cm-1": 16, "speed_km_per_s": 2.9, "lifetime_ps": 59, "percent_of_heat": 1.6}, {"branch": 1, "at": "q = (1/9, 1/5, 1/9)", "equivalent_wavevectors": 8, "frequency_cm-1": 21, "speed_km_per_s": 2.3, "lifetime_ps": 31, "percent_of_heat": 1.5}], "heat_capacity_weighted_anharmonic_linewidth_percent_of_frequency": 2.2, "cubic_forces_at_classical_thermal_displacements_percent_of_harmonic": 23, "four_phonon_percent_of_heat_carrying_phonons_scattering": 10, "tunnelling_percent_of_conductivity": 7}, "ground_state": {"method": "r²SCAN+rVV10", "program": "dft", "energy_above_hull_meV_per_atom": 0, "magnetic_order": "none"}, "notes_on_the_results": {"notes": ["The conductivity would be 12% higher without four-phonon scattering, and unchanged in the relaxation-time approximation.", "Our own correction for the longest sound waves, which phono3py's mesh samples poorly, gives 11% of the conductivity.", "The grains' walls are taken to scatter every phonon. The conductivity in grains includes 0.14 W/(m K) of tunnelling, which was calculated again with the walls' scattering added to the modes' widths. The values by axis within one grain include tunnelling.", "Tunnelling isn't calculated again for the mean values without four-phonon scattering and with one isotope of each element, but is held at 0.14 W/(m K).", "By the fitted force constants, the lowest optical mode at Γ is 78 cm⁻¹, moving the atoms mostly along c, with 100% of its kinetic energy on K; and the lowest mode of the waves that double the cell, at the zone-boundary point q = (0, 0, 1) ≡ (0, 1, 0), is 31 cm⁻¹, moving the atoms mostly along c, with 55% of its kinetic energy on In, 24% on P and 12% on K. Under 40 cm⁻¹ the fit can be off by tens of cm⁻¹, and can hide a weak instability. A mode can be low because its atoms are heavy, so these shares needn't show which atom is held most loosely.", "A separate calculation of its harmonic spectrum, by frozen waves, found no imaginary mode at its own wavevectors."]}, "run_times": {"this_property": ["Drawing of randomly displaced supercells: 2 s on 4 vCPUs (Intel Xeon).", "r²SCAN+rVV10 single point, 122 runs: from 6 s (48 atoms, 4 k-points) to 25 s (60 atoms, 2×2×2 k-mesh) on 16 vCPUs (AMD EPYC), summing to 26 min.", "r²SCAN DFPT permittivity and Born charges with their ground state (12 atoms, 48 k-points, further k-points of its own for the field's response): 35 s on 16 vCPUs (AMD EPYC).", "phono3py and FourPhonon, phonon Boltzmann transport with three-phonon scattering and randomly sampled four-phonon processes, after a fit of force constants to given forces (12 atoms, 810 three-phonon q-points): 5.5 min on 16 vCPUs (AMD EPYC).", "Together these used 8.5 vCPU-hours."]}}